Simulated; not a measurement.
{"material": "amorphous BeO on InAs", "family": "amorphous insulators on silicon, germanium and other cubic channels", "design": {"channel": "InAs", "host": "Be", "guest": null, "share": 0.1, "nitrogen": 0}, "what": "one periodic stack of amorphous BeO and InAs(001), with two interfaces", "formula": "Be113In48As40O125", "method": "A stack is periodic, with two abrupt interfaces on InAs(001), and has no native oxide, interlayer, hydrogen or fixed charge. Both of the channel's faces end in In. The insulator has just enough extra anions to take the electrons of the faces' cut bonds. The insulator was melted and quenched between the faces by the learned potential PET-MAD, with every mass set to 25 u, under restraints that keep the channel whole, its back bonds free of anions, the anions apart and the film unpolarised. Then r²SCAN relaxed it for up to about eight steps at one k-point, with the channel's inner planes held, and lined up the two sides by the potentials at their atoms. The insulator's edges are medians over 6 cells of the glass alone, which PET-MAD quenched and r²SCAN relaxed. They are from PBE0 with 1/ε∞ of exact exchange, in one snapshot of PET-MAD's zero-point and 300 K vibrations. The channel's edges are HSE06's at r²SCAN's lattice, with the valence edge raised as spin–orbit coupling raises r²SCAN's. The code is our DFT code, but for the channel's lattice and spin–orbit shift and the glass's ε∞, which are VASP's.", "check_against_measurements": {"summary": "This method failed its check, against internal photoemission from one group on 12 channels and photoemission from seven groups on silicon. Between channels, a change in the insulator's conduction edge over the channel's valence edge was 0.68 eV off (root mean square), where 0.5 was allowed and predicting no change gives 0.70. A change of insulator was 0.69 eV off for electrons, against 0.64, and 0.87 for holes, against 0.92. Without silica, both were about twice as far off as predicting no change. Against internal photoemission, the conduction edges of insulators other than silica lay 0.5 eV too low on silicon, on average, and 0.5 eV too high on germanium. Barriers for holes were 0.7 eV too high on average, and Al₂O₃'s and HfO₂'s on silicon 0.9 to 2.3 eV too high. Nine of the alloy channels weren't compared, SiGe among them. The channel's gap, which the barrier for electrons subtracts, is unchecked, as are the density, the permittivity and the bonds.", "properties": {}}, "caveats": ["The potential feels no long-range field, and it sets where the ions near the interface end up, and so the interface's dipole. Melting eight pairs again in r²SCAN moved their mean barriers by up to 0.7 eV, and the standard errors leave that out.", "A stack has a gap if r²SCAN gives it over 0.3 eV at its one k-point. The others are averaged in, and the mean is unsound if they are the majority.", "By our own rule, a cell is partly crystallised if its cations' strongest Bragg peak is over half a perfect crystal's. Glassy ones have 0.15 to 0.4 of it, and some lie between.", "The hybrid's gaps of these glasses can miss those of real films by about 2 eV either way. Silica's is 9.9 eV against a measured 8.9 (Afanas'ev and Stesmans, 2000)."], "this_stack": {"electron_barrier_ev": 4.789, "hole_barrier_ev": 3.31, "r2scan_gap_at_one_k_point_ev": 1.32}, "mean_of_all_stacks": {"electron_barrier_ev": 4.703, "hole_barrier_ev": 3.396, "percent_with_a_gap": 100.0}, "partly_crystallised": false, "strongest_bragg_peak_of_the_cations": 0.142, "mean_atom_of_the_channel_faces": {"bonds_to_insulator_anions": 2.312, "bonds_to_insulator_cations": 0.375, "bonds_along_the_face": 0.0, "share_with_under_four_bonds": 0.0}, "largest_force_left_ev_angstrom": 0.091, "quench_ps": 14.7, "structure_from_learned_potential": {"lattice_angstrom": [[12.219, 0.0, 0.0], [0.0, 12.219, 0.0], [0.0, 0.0, 31.141]], "sites_fractional": [["In", 0.0096, 0.0483, 0.485], ["In", 0.292, 0.2981, 0.4833], ["In", 0.9973, 0.4753, 0.5137], ["In", 0.2285, 0.7739, 0.482], ["In", 0.4735, 0.9807, 0.4897], ["In", 0.7436, 0.2846, 0.494], ["In", 0.4925, 0.5233, 0.4806], ["In", 0.7285, 0.7324, 0.4912], ["As", 0.1207, 0.3901, 0.4476], ["As", 0.3855, 0.1355, 0.441], ["As", 0.1032, 0.892, 0.4357], ["As", 0.3573, 0.643, 0.4374], ["As", 0.6219, 0.3892, 0.4389], ["As", 0.8607, 0.1502, 0.4421], ["As", 0.6252, 0.882, 0.443], ["As", 0.8819, 0.6189, 0.449], ["In", 0.0037, 0.2578, 0.3932], ["In", 0.2524, 0.005, 0.3926], ["In", 0.9906, 0.7436, 0.393], ["In", 0.2458, 0.5027, 0.3917], ["In", 0.5083, 0.2547, 0.3906], ["In", 0.7521, 0.0059, 0.393], ["In", 0.5029, 0.7553, 0.3918], ["In", 0.759, 0.5094, 0.3932], ["As", 0.125, 0.125, 0.3433], ["As", 0.375, 0.375, 0.3433], ["As", 0.125, 0.625, 0.3433], ["As", 0.375, 0.875, 0.3433], ["As", 0.625, 0.125, 0.3433], ["As", 0.875, 0.375, 0.3433], ["As", 0.625, 0.625, 0.3433], ["As", 0.875, 0.875, 0.3433], ["In", 0.0, 0.0, 0.2943], ["In", 0.25, 0.25, 0.2943], ["In", 0.0, 0.5, 0.2943], ["In", 0.25, 0.75, 0.2943], ["In", 0.5, 0.0, 0.2943], ["In", 0.75, 0.25, 0.2943], ["In", 0.5, 0.5, 0.2943], ["In", 0.75, 0.75, 0.2943], ["As", 0.125, 0.375, 0.2452], ["As", 0.375, 0.125, 0.2452], ["As", 0.125, 0.875, 0.2452], ["As", 0.375, 0.625, 0.2452], ["As", 0.625, 0.375, 0.2452], ["As", 0.875, 0.125, 0.2452], ["As", 0.625, 0.875, 0.2452], ["As", 0.875, 0.625, 0.2452], ["In", 0.0, 0.25, 0.1962], ["In", 0.25, 0.0, 0.1962], ["In", 0.0, 0.75, 0.1962], ["In", 0.25, 0.5, 0.1962], ["In", 0.5, 0.25, 0.1962], ["In", 0.75, 0.0, 0.1962], ["In", 0.5, 0.75, 0.1962], ["In", 0.75, 0.5, 0.1962], ["As", 0.125, 0.125, 0.1471], ["As", 0.375, 0.375, 0.1471], ["As", 0.125, 0.625, 0.1471], ["As", 0.375, 0.875, 0.1471], ["As", 0.625, 0.125, 0.1471], ["As", 0.875, 0.375, 0.1471], ["As", 0.625, 0.625, 0.1471], ["As", 0.875, 0.875, 0.1471], ["In", 0.0, 0.997, 0.0989], ["In", 0.2464, 0.2582, 0.0959], ["In", 0.0103, 0.491, 0.0969], ["In", 0.258, 0.7421, 0.0987], ["In", 0.4965, 0.0065, 0.0981], ["In", 0.7524, 0.2465, 0.0985], ["In", 0.5035, 0.4957, 0.0996], ["In", 0.7545, 0.7495, 0.097], ["As", 0.123, 0.3686, 0.0381], ["As", 0.3845, 0.1451, 0.0479], ["As", 0.1287, 0.8665, 0.0509], ["As", 0.373, 0.6067, 0.0495], ["As", 0.6374, 0.382, 0.0496], ["As", 0.8761, 0.1206, 0.0495], ["As", 0.6215, 0.8793, 0.0516], ["As", 0.9009, 0.6306, 0.0498], ["In", 0.9773, 0.2446, 0.9908], ["In", 0.2446, 0.0111, 0.0111], ["In", 0.0504, 0.7218, 0.995], ["In", 0.2599, 0.49, 0.9882], ["In", 0.5056, 0.2789, 0.9967], ["In", 0.756, 0.99, 0.0015], ["In", 0.5194, 0.7247, 0.0098], ["In", 0.7818, 0.4989, 0.0051], ["O", 0.1416, 0.8778, 0.642], ["Be", 0.2775, 0.3648, 0.7816], ["O", 0.0687, 0.7759, 0.8765], ["Be", 0.4686, 0.6695, 0.912], ["O", 0.2184, 0.4473, 0.6101], ["Be", 0.3377, 0.2012, 0.567], ["O", 0.4929, 0.7442, 0.8692], ["O", 0.0628, 0.3044, 0.7105], ["Be", 0.6324, 0.83, 0.6566], ["O", 0.2012, 0.28, 0.9284], ["O", 0.4786, 0.3388, 0.714], ["Be", 0.7301, 0.7098, 0.7238], ["Be", 0.1381, 0.0058, 0.841], ["O", 0.8939, 0.4319, 0.6787], ["Be", 0.8682, 0.9802, 0.5688], ["Be", 0.9451, 0.6955, 0.5634], ["Be", 0.4106, 0.9913, 0.5751], ["O", 0.9794, 0.4948, 0.8124], ["O", 0.719, 0.5811, 0.7082], ["Be", 0.3252, 0.34, 0.9232], ["O", 0.3325, 0.0806, 0.5592], ["O", 0.8177, 0.6838, 0.562], ["O", 0.8411, 0.4032, 0.5232], ["O", 0.3334, 0.1181, 0.9253], ["O", 0.6348, 0.9685, 0.6615], ["O", 0.2283, 0.0607, 0.6436], ["Be", 0.6444, 0.4953, 0.6838], ["O", 0.6714, 0.6631, 0.9852], ["O", 0.4364, 0.7403, 0.9535], ["Be", 0.2534, 0.6865, 0.9298], ["O", 0.9649, 0.993, 0.6031], ["O", 0.8148, 0.4876, 0.5995], ["O", 0.2148, 0.2359, 0.7767], ["O", 0.9935, 0.9126, 0.7434], ["O", 0.9434, 0.7082, 0.9414], ["O", 0.1383, 0.0934, 0.9676], ["Be", 0.8996, 0.4993, 0.7761], ["O", 0.2294, 0.965, 0.7176], ["Be", 0.6021, 0.2916, 0.7126], ["O", 0.8476, 0.7629, 0.7196], ["Be", 0.0497, 0.0838, 0.5848], ["Be", 0.7756, 0.1253, 0.7036], ["Be", 0.7437, 0.3446, 0.7782], ["Be", 0.191, 0.2824, 0.7244], ["O", 0.1456, 0.792, 0.7833], ["Be", 0.638, 0.089, 0.7537], ["O", 0.0227, 0.9109, 0.9428], ["Be", 0.4388, 0.8015, 0.6087], ["Be", 0.416, 0.7289, 0.7745], ["O", 0.5179, 0.7726, 0.6439], ["Be", 0.9828, 0.253, 0.5827], ["Be", 0.0329, 0.9071, 0.5589], ["Be", 0.6633, 0.7678, 0.7941], ["O", 0.6647, 0.2318, 0.5498], ["O", 0.0153, 0.7936, 0.5817], ["Be", 0.7768, 0.974, 0.7845], ["Be", 0.9577, 0.838, 0.8522], ["O", 0.4041, 0.4036, 0.515], ["Be", 0.1605, 0.3657, 0.581], ["O", 0.3246, 0.9065, 0.5132], ["O", 0.7155, 0.0707, 0.9454], ["O", 0.3461, 0.8304, 0.7621], ["O", 0.0961, 0.5129, 0.6845], ["Be", 0.3743, 0.71, 0.8525], ["Be", 0.7473, 0.5798, 0.5784], ["Be", 0.4678, 0.5437, 0.8119], ["O", 0.4885, 0.9586, 0.8269], ["O", 0.0217, 0.9299, 0.8259], ["Be", 0.909, 0.8477, 0.9337], ["O", 0.5814, 0.3279, 0.9383], ["Be", 0.9277, 0.0045, 0.6543], ["O", 0.5382, 0.7756, 0.7802], ["Be", 0.9701, 0.0473, 0.8209], ["Be", 0.8703, 0.6989, 0.765], ["O", 0.8626, 0.3866, 0.8819], ["Be", 0.3261, 0.6526, 0.7021], ["Be", 0.2666, 0.0263, 0.7576], ["O", 0.4528, 0.6797, 0.7162], ["Be", 0.2572, 0.8534, 0.7978], ["Be", 0.3559, 0.2004, 0.7931], ["Be", 0.5105, 0.38, 0.763], ["Be", 0.3315, 0.8077, 0.5548], ["O", 0.1803, 0.9649, 0.8846], ["O", 0.7817, 0.4602, 0.7731], ["Be", 0.9946, 0.6253, 0.826], ["O", 0.0374, 0.3708, 0.5684], ["Be", 0.9558, 0.462, 0.8635], ["Be", 0.8337, 0.4153, 0.9277], ["Be", 0.7222, 0.0333, 0.6312], ["Be", 0.0061, 0.6842, 0.8997], ["Be", 0.2165, 0.1589, 0.9364], ["O", 0.9037, 0.6264, 0.6611], ["Be", 0.019, 0.8624, 0.6252], ["Be", 0.4322, 0.38, 0.5631], ["O", 0.9334, 0.862, 0.6615], ["O", 0.3016, 0.5492, 0.6692], ["O", 0.4449, 0.0843, 0.6766], ["O", 0.5548, 0.509, 0.7774], ["Be", 0.6315, 0.034, 0.91], ["O", 0.7313, 0.7123, 0.9122], ["Be", 0.3395, 0.5176, 0.8807], ["Be", 0.5523, 0.2604, 0.8951], ["O", 0.9343, 0.6014, 0.8755], ["O", 0.2208, 0.7426, 0.5467], ["O", 0.0224, 0.1356, 0.7559], ["Be", 0.3587, 0.321, 0.7066], ["O", 0.4339, 0.4792, 0.852], ["O", 0.9343, 0.12, 0.9455], ["O", 0.237, 0.8118, 0.9289], ["Be", 0.8183, 0.1223, 0.923], ["Be", 0.8483, 0.7586, 0.6638], ["O", 0.7922, 0.1714, 0.8795], ["Be", 0.738, 0.7643, 0.5874], ["O", 0.1791, 0.1014, 0.4992], ["O", 0.045, 0.0485, 0.6806], ["Be", 0.8453, 0.5563, 0.7028], ["Be", 0.0313, 0.0371, 0.9491], ["O", 0.4003, 0.9164, 0.901], ["Be", 0.5094, 0.8733, 0.8745], ["O", 0.6344, 0.1526, 0.6197], ["Be", 0.5096, 0.6642, 0.6705], ["O", 0.2766, 0.7982, 0.8443], ["Be", 0.1174, 0.4846, 0.8312], ["Be", 0.5647, 0.1996, 0.5794], ["Be", 0.1562, 0.7419, 0.8375], ["O", 0.3349, 0.6385, 0.8946], ["Be", 0.6326, 0.2513, 0.8115], ["O", 0.8105, 0.8528, 0.969], ["O", 0.2784, 0.2266, 0.6902], ["O", 0.0652, 0.1887, 0.6155], ["O", 0.145, 0.9789, 0.5666], ["Be", 0.6823, 0.5454, 0.7668], ["O", 0.8209, 0.0708, 0.6602], ["Be", 0.7714, 0.138, 0.8303], ["Be", 0.5596, 0.6989, 0.5512], ["O", 0.5445, 0.1192, 0.8909], ["Be", 0.2794, 0.8822, 0.8846], ["O", 0.0765, 0.4258, 0.8736], ["O", 0.6306, 0.1197, 0.8066], ["Be", 0.841, 0.6319, 0.9122], ["O", 0.9294, 0.583, 0.7399], ["O", 0.3736, 0.6372, 0.8057], ["O", 0.3998, 0.3957, 0.9656], ["Be", 0.8801, 0.5147, 0.6389], ["O", 0.0744, 0.1182, 0.8331], ["O", 0.2651, 0.3942, 0.7293], ["O", 0.4421, 0.743, 0.5649], ["O", 0.7483, 0.9904, 0.582], ["Be", 0.6422, 0.9357, 0.5633], ["Be", 0.1182, 0.1344, 0.6526], ["Be", 0.02, 0.0286, 0.7303], ["Be", 0.5412, 0.5378, 0.6096], ["O", 0.5531, 0.9839, 0.7437], ["Be", 0.3241, 0.1215, 0.67], ["O", 0.5436, 0.5597, 0.9272], ["Be", 0.1391, 0.185, 0.5328], ["O", 0.7482, 0.0205, 0.7382], ["Be", 0.7364, 0.2101, 0.5913], ["O", 0.9345, 0.9402, 0.5286], ["O", 0.2458, 0.9853, 0.8046], ["O", 0.8505, 0.2655, 0.5919], ["Be", 0.4571, 0.0549, 0.7251], ["Be", 0.7361, 0.8377, 0.8918], ["O", 0.3712, 0.9441, 0.977], ["Be", 0.3761, 0.0213, 0.8135], ["Be", 0.2912, 0.8539, 0.7192], ["Be", 0.662, 0.6048, 0.9356], ["O", 0.2661, 0.4525, 0.9107], ["O", 0.4484, 0.2558, 0.5761], ["Be", 0.1253, 0.6914, 0.5753], ["Be", 0.7413, 0.7513, 0.9617], ["Be", 0.5133, 0.4395, 0.9375], ["Be", 0.1534, 0.7145, 0.7425], ["Be", 0.2469, 0.5789, 0.7945], ["O", 0.2729, 0.7628, 0.6872], ["O", 0.408, 0.2908, 0.8894], ["O", 0.8471, 0.237, 0.7151], ["Be", 0.8424, 0.3833, 0.573], ["Be", 0.2413, 0.0161, 0.5314], ["O", 0.529, 0.9934, 0.5556], ["O", 0.2263, 0.4563, 0.8078], ["Be", 0.5745, 0.1, 0.6651], ["O", 0.2284, 0.2688, 0.552], ["O", 0.0175, 0.16, 0.5436], ["Be", 0.8046, 0.3399, 0.6907], ["O", 0.8694, 0.3678, 0.9714], ["O", 0.9452, 0.7396, 0.8039], ["O", 0.2317, 0.6104, 0.7429], ["Be", 0.3983, 0.1638, 0.8856], ["O", 0.5789, 0.656, 0.5028], ["O", 0.5769, 0.3067, 0.8493], ["O", 0.0322, 0.6158, 0.548], ["Be", 0.8139, 0.2867, 0.8613], ["O", 0.8624, 0.8583, 0.8848], ["Be", 0.1599, 0.9757, 0.676], ["Be", 0.966, 0.8244, 0.7094], ["O", 0.6229, 0.5977, 0.5795], ["Be", 0.9711, 0.2249, 0.7264], ["O", 0.6311, 0.913, 0.8935], ["O", 0.6542, 0.8103, 0.554], ["Be", 0.0218, 0.4102, 0.6905], ["O", 0.6433, 0.8031, 0.7093], ["Be", 0.4544, 0.3528, 0.8455], ["O", 0.3759, 0.0908, 0.7606], ["O", 0.1337, 0.6195, 0.8276], ["Be", 0.1201, 0.8734, 0.9111], ["O", 0.778, 0.2663, 0.8138], ["Be", 0.1626, 0.3808, 0.9024], ["Be", 0.3802, 0.0078, 0.9345], ["O", 0.8473, 0.0484, 0.8126], ["O", 0.6344, 0.1609, 0.7067], ["O", 0.7333, 0.6732, 0.7766], ["O", 0.1509, 0.6629, 0.6238], ["O", 0.0684, 0.7299, 0.7045], ["O", 0.5551, 0.5533, 0.6579], ["Be", 0.1656, 0.7543, 0.6597], ["Be", 0.028, 0.8502, 0.7855], ["O", 0.6932, 0.8865, 0.7998], ["Be", 0.5315, 0.0831, 0.84], ["O", 0.3927, 0.1339, 0.8358], ["Be", 0.5619, 0.9112, 0.7896], ["Be", 0.5393, 0.762, 0.7312], ["Be", 0.0113, 0.6166, 0.6965], ["O", 0.404, 0.3242, 0.7939], ["O", 0.777, 0.5297, 0.9358], ["O", 0.6842, 0.3741, 0.6861], ["Be", 0.2233, 0.9498, 0.6104], ["O", 0.3466, 0.8957, 0.5991], ["O", 0.4372, 0.4713, 0.5972], ["O", 0.7419, 0.7785, 0.6355], ["Be", 0.1074, 0.1741, 0.7917], ["O", 0.1758, 0.628, 0.9632], ["Be", 0.1747, 0.5466, 0.6411], ["Be", 0.6558, 0.9427, 0.7128], ["Be", 0.3336, 0.485, 0.6257], ["Be", 0.3644, 0.8425, 0.9459], ["O", 0.6249, 0.3106, 0.7656], ["Be", 0.2217, 0.5061, 0.7105]]}, "structure_after_r2scan": {"lattice_angstrom": [[12.219, 0.0, 0.0], [0.0, 12.219, 0.0], [0.0, 0.0, 31.141]], "sites_fractional": [["In", 0.009, 0.032, 0.4848], ["In", 0.2903, 0.2789, 0.4837], ["In", 0.9988, 0.4536, 0.5149], ["In", 0.2254, 0.7604, 0.4817], ["In", 0.472, 0.965, 0.49], ["In", 0.7394, 0.2715, 0.494], ["In", 0.4869, 0.5091, 0.4812], ["In", 0.7263, 0.7179, 0.4904], ["As", 0.1211, 0.3775, 0.448], ["As", 0.3885, 0.123, 0.4409], ["As", 0.1034, 0.8821, 0.4349], ["As", 0.3565, 0.6328, 0.4374], ["As", 0.6213, 0.3818, 0.439], ["As", 0.8597, 0.1393, 0.4431], ["As", 0.6255, 0.8716, 0.443], ["As", 0.8834, 0.6093, 0.4499], ["In", 0.999, 0.2516, 0.3939], ["In", 0.2501, 0.0011, 0.393], ["In", 0.9855, 0.7374, 0.3932], ["In", 0.2413, 0.4966, 0.3919], ["In", 0.5053, 0.2506, 0.3909], ["In", 0.7482, 0.0005, 0.3933], ["In", 0.4993, 0.7499, 0.3921], ["In", 0.7569, 0.5064, 0.3938], ["As", 0.125, 0.125, 0.3433], ["As", 0.375, 0.375, 0.3433], ["As", 0.125, 0.625, 0.3433], ["As", 0.375, 0.875, 0.3433], ["As", 0.625, 0.125, 0.3433], ["As", 0.875, 0.375, 0.3433], ["As", 0.625, 0.625, 0.3433], ["As", 0.875, 0.875, 0.3433], ["In", 0.0, 0.0, 0.2943], ["In", 0.25, 0.25, 0.2943], ["In", 0.0, 0.5, 0.2943], ["In", 0.25, 0.75, 0.2943], ["In", 0.5, 0.0, 0.2943], ["In", 0.75, 0.25, 0.2943], ["In", 0.5, 0.5, 0.2943], ["In", 0.75, 0.75, 0.2943], ["As", 0.125, 0.375, 0.2452], ["As", 0.375, 0.125, 0.2452], ["As", 0.125, 0.875, 0.2452], ["As", 0.375, 0.625, 0.2452], ["As", 0.625, 0.375, 0.2452], ["As", 0.875, 0.125, 0.2452], ["As", 0.625, 0.875, 0.2452], ["As", 0.875, 0.625, 0.2452], ["In", 0.0, 0.25, 0.1962], ["In", 0.25, 0.0, 0.1962], ["In", 0.0, 0.75, 0.1962], ["In", 0.25, 0.5, 0.1962], ["In", 0.5, 0.25, 0.1962], ["In", 0.75, 0.0, 0.1962], ["In", 0.5, 0.75, 0.1962], ["In", 0.75, 0.5, 0.1962], ["As", 0.125, 0.125, 0.1471], ["As", 0.375, 0.375, 0.1471], ["As", 0.125, 0.625, 0.1471], ["As", 0.375, 0.875, 0.1471], ["As", 0.625, 0.125, 0.1471], ["As", 0.875, 0.375, 0.1471], ["As", 0.625, 0.625, 0.1471], ["As", 0.875, 0.875, 0.1471], ["In", 0.0023, 0.9947, 0.0986], ["In", 0.2479, 0.2557, 0.0953], ["In", 0.0113, 0.4897, 0.096], ["In", 0.2602, 0.739, 0.0985], ["In", 0.4981, 0.0036, 0.098], ["In", 0.7541, 0.2446, 0.0983], ["In", 0.5055, 0.4931, 0.0988], ["In", 0.7564, 0.7468, 0.0967], ["As", 0.1218, 0.362, 0.038], ["As", 0.3864, 0.14, 0.0475], ["As", 0.1285, 0.861, 0.0515], ["As", 0.3708, 0.6001, 0.0491], ["As", 0.6382, 0.3768, 0.0488], ["As", 0.8751, 0.1151, 0.0497], ["As", 0.6196, 0.8723, 0.0517], ["As", 0.9025, 0.6301, 0.0492], ["In", 0.9783, 0.2329, 0.99], ["In", 0.2483, 0.0024, 0.0119], ["In", 0.0523, 0.7206, 0.9932], ["In", 0.2601, 0.4799, 0.9872], ["In", 0.5084, 0.2691, 0.9956], ["In", 0.7556, 0.9814, 0.0022], ["In", 0.5193, 0.7159, 0.0098], ["In", 0.7859, 0.4917, 0.0058], ["O", 0.1419, 0.8569, 0.6412], ["Be", 0.2755, 0.3485, 0.7816], ["O", 0.0659, 0.7642, 0.8774], ["Be", 0.4684, 0.6576, 0.9122], ["O", 0.2181, 0.4261, 0.6109], ["Be", 0.3366, 0.1819, 0.5675], ["O", 0.4904, 0.7306, 0.8692], ["O", 0.0635, 0.2826, 0.7104], ["Be", 0.6316, 0.8083, 0.6558], ["O", 0.1989, 0.2678, 0.9305], ["O", 0.4786, 0.321, 0.7139], ["Be", 0.7273, 0.687, 0.7221], ["Be", 0.1375, 0.9919, 0.8407], ["O", 0.8952, 0.4077, 0.6772], ["Be", 0.8675, 0.9593, 0.5678], ["Be", 0.9455, 0.6734, 0.5632], ["Be", 0.4113, 0.9713, 0.5753], ["O", 0.9778, 0.4772, 0.8128], ["O", 0.7198, 0.5599, 0.7056], ["Be", 0.3239, 0.3271, 0.9237], ["O", 0.3344, 0.0612, 0.559], ["O", 0.8189, 0.66, 0.5625], ["O", 0.8413, 0.3852, 0.5233], ["O", 0.3305, 0.1051, 0.9257], ["O", 0.6331, 0.9475, 0.6605], ["O", 0.2275, 0.0405, 0.6434], ["Be", 0.6452, 0.4736, 0.6827], ["O", 0.6706, 0.6536, 0.9859], ["O", 0.4379, 0.7301, 0.9533], ["Be", 0.2508, 0.6741, 0.9295], ["O", 0.9643, 0.9714, 0.602], ["O", 0.8118, 0.464, 0.5995], ["O", 0.2149, 0.2168, 0.7766], ["O", 0.9885, 0.8904, 0.7432], ["O", 0.941, 0.6952, 0.9414], ["O", 0.1373, 0.0806, 0.9688], ["Be", 0.8977, 0.4796, 0.7763], ["O", 0.2274, 0.9454, 0.7177], ["Be", 0.6023, 0.272, 0.7124], ["O", 0.8457, 0.739, 0.7174], ["Be", 0.0487, 0.0626, 0.5839], ["Be", 0.7767, 0.1019, 0.7027], ["Be", 0.7394, 0.3302, 0.7801], ["Be", 0.1914, 0.263, 0.7239], ["O", 0.1434, 0.7739, 0.7839], ["Be", 0.6369, 0.0694, 0.753], ["O", 0.0254, 0.8929, 0.946], ["Be", 0.4387, 0.7801, 0.6077], ["Be", 0.4141, 0.7123, 0.7755], ["O", 0.5174, 0.7509, 0.6429], ["Be", 0.9815, 0.231, 0.5826], ["Be", 0.0322, 0.8871, 0.5581], ["Be", 0.6626, 0.7496, 0.7929], ["O", 0.6612, 0.221, 0.5504], ["O", 0.0159, 0.7729, 0.5805], ["Be", 0.7761, 0.9551, 0.7838], ["Be", 0.9633, 0.8407, 0.859], ["O", 0.4002, 0.3872, 0.5151], ["Be", 0.1593, 0.3447, 0.5821], ["O", 0.3235, 0.8889, 0.5126], ["O", 0.7137, 0.0589, 0.9458], ["O", 0.3437, 0.8122, 0.7625], ["O", 0.0963, 0.4915, 0.6843], ["Be", 0.3722, 0.6955, 0.8529], ["Be", 0.7473, 0.5566, 0.5773], ["Be", 0.4649, 0.527, 0.8126], ["O", 0.4873, 0.9423, 0.8268], ["O", 0.0194, 0.9142, 0.8251], ["Be", 0.9077, 0.8339, 0.9363], ["O", 0.5812, 0.3154, 0.9368], ["Be", 0.9269, 0.9806, 0.6532], ["O", 0.5364, 0.7581, 0.78], ["Be", 0.9701, 0.033, 0.8177], ["Be", 0.8697, 0.6751, 0.7622], ["O", 0.8579, 0.3726, 0.8823], ["Be", 0.3263, 0.6341, 0.702], ["Be", 0.2652, 0.0081, 0.7573], ["O", 0.4522, 0.6605, 0.7156], ["Be", 0.2541, 0.8369, 0.7977], ["Be", 0.3522, 0.1839, 0.793], ["Be", 0.5092, 0.3627, 0.7629], ["Be", 0.3318, 0.7882, 0.554], ["O", 0.1772, 0.951, 0.8848], ["O", 0.7779, 0.445, 0.7757], ["Be", 0.9921, 0.6091, 0.8249], ["O", 0.0363, 0.3492, 0.5693], ["Be", 0.9528, 0.4466, 0.8639], ["Be", 0.8305, 0.4033, 0.9281], ["Be", 0.7224, 0.0086, 0.6306], ["Be", 0.0034, 0.6699, 0.8996], ["Be", 0.2146, 0.1464, 0.9375], ["O", 0.9054, 0.6032, 0.6595], ["Be", 0.0199, 0.8392, 0.6244], ["Be", 0.428, 0.3635, 0.563], ["O", 0.9339, 0.839, 0.6603], ["O", 0.3011, 0.5303, 0.6696], ["O", 0.4438, 0.0644, 0.6762], ["O", 0.5519, 0.4912, 0.7785], ["Be", 0.6301, 0.021, 0.9105], ["O", 0.7317, 0.7031, 0.9129], ["Be", 0.3381, 0.5039, 0.8812], ["Be", 0.5515, 0.2443, 0.8945], ["O", 0.9312, 0.5878, 0.8755], ["O", 0.2211, 0.7233, 0.5462], ["O", 0.0234, 0.112, 0.7556], ["Be", 0.3589, 0.3032, 0.7063], ["O", 0.4325, 0.4634, 0.8531], ["O", 0.933, 0.1016, 0.9469], ["O", 0.237, 0.7995, 0.9298], ["Be", 0.8188, 0.1057, 0.9232], ["Be", 0.8479, 0.7352, 0.6625], ["O", 0.7945, 0.1542, 0.8795], ["Be", 0.7376, 0.7393, 0.587], ["O", 0.1809, 0.0863, 0.4992], ["O", 0.0438, 0.0257, 0.68], ["Be", 0.8444, 0.5336, 0.7012], ["Be", 0.0315, 0.0214, 0.9513], ["O", 0.3979, 0.9045, 0.9009], ["Be", 0.5079, 0.8596, 0.8743], ["O", 0.6318, 0.1352, 0.6194], ["Be", 0.5095, 0.6433, 0.6702], ["O", 0.2742, 0.7835, 0.8449], ["Be", 0.1148, 0.4677, 0.8322], ["Be", 0.5627, 0.1888, 0.5806], ["Be", 0.1533, 0.7265, 0.8374], ["O", 0.3334, 0.6246, 0.8955], ["Be", 0.6289, 0.2322, 0.8111], ["O", 0.8122, 0.8407, 0.972], ["O", 0.2797, 0.2079, 0.6902], ["O", 0.0634, 0.1663, 0.6151], ["O", 0.1448, 0.9601, 0.5659], ["Be", 0.6781, 0.5276, 0.7697], ["O", 0.8199, 0.0459, 0.6593], ["Be", 0.7737, 0.1222, 0.8301], ["Be", 0.5598, 0.6793, 0.5502], ["O", 0.5435, 0.1046, 0.8909], ["Be", 0.2779, 0.87, 0.8841], ["O", 0.0732, 0.4108, 0.8751], ["O", 0.6278, 0.1018, 0.8059], ["Be", 0.8396, 0.6197, 0.9123], ["O", 0.9271, 0.5574, 0.7384], ["O", 0.3713, 0.6206, 0.8065], ["O", 0.4011, 0.3851, 0.9652], ["Be", 0.8813, 0.4912, 0.6378], ["O", 0.0728, 0.1035, 0.8329], ["O", 0.2644, 0.3755, 0.7295], ["O", 0.442, 0.7231, 0.5637], ["O", 0.7473, 0.9707, 0.581], ["Be", 0.6422, 0.9143, 0.5623], ["Be", 0.1155, 0.1108, 0.6518], ["Be", 0.0197, 0.0047, 0.7297], ["Be", 0.5408, 0.5188, 0.6089], ["O", 0.5516, 0.9634, 0.7432], ["Be", 0.3236, 0.1028, 0.6693], ["O", 0.544, 0.5489, 0.9276], ["Be", 0.1386, 0.1671, 0.5331], ["O", 0.7467, 0.999, 0.7374], ["Be", 0.7339, 0.1907, 0.5909], ["O", 0.934, 0.9205, 0.5274], ["O", 0.2434, 0.9687, 0.8044], ["O", 0.8496, 0.2428, 0.5911], ["Be", 0.456, 0.0349, 0.7247], ["Be", 0.7353, 0.8272, 0.892], ["O", 0.3725, 0.9326, 0.9772], ["Be", 0.3751, 0.0056, 0.8126], ["Be", 0.29, 0.8348, 0.7194], ["Be", 0.6615, 0.5944, 0.9366], ["O", 0.264, 0.4394, 0.9114], ["O", 0.4454, 0.2399, 0.5767], ["Be", 0.1264, 0.6708, 0.575], ["Be", 0.7408, 0.7416, 0.9626], ["Be", 0.5139, 0.428, 0.9362], ["Be", 0.1488, 0.6939, 0.7436], ["Be", 0.2439, 0.5611, 0.795], ["O", 0.2725, 0.7439, 0.6874], ["O", 0.404, 0.2762, 0.8895], ["O", 0.8494, 0.2122, 0.7131], ["Be", 0.8407, 0.3611, 0.5728], ["Be", 0.2419, 0.9985, 0.5308], ["O", 0.5283, 0.969, 0.5555], ["O", 0.2227, 0.4384, 0.8083], ["Be", 0.5733, 0.0813, 0.6644], ["O", 0.2273, 0.249, 0.5532], ["O", 0.0172, 0.1398, 0.5431], ["Be", 0.8057, 0.3156, 0.6891], ["O", 0.8703, 0.3579, 0.9718], ["O", 0.9457, 0.7139, 0.7993], ["O", 0.2286, 0.5913, 0.7438], ["Be", 0.3917, 0.1505, 0.885], ["O", 0.5787, 0.6392, 0.5018], ["O", 0.574, 0.2895, 0.8487], ["O", 0.0339, 0.5935, 0.5488], ["Be", 0.8125, 0.2707, 0.8618], ["O", 0.8623, 0.8538, 0.888], ["Be", 0.16, 0.9544, 0.6755], ["Be", 0.9641, 0.8019, 0.7087], ["O", 0.6226, 0.5769, 0.5783], ["Be", 0.9724, 0.2016, 0.7254], ["O", 0.6295, 0.9001, 0.8941], ["O", 0.6561, 0.7888, 0.5534], ["Be", 0.0223, 0.3878, 0.6897], ["O", 0.6411, 0.7823, 0.7086], ["Be", 0.4516, 0.3369, 0.8453], ["O", 0.3756, 0.0712, 0.7607], ["O", 0.1322, 0.6032, 0.8293], ["Be", 0.1224, 0.8595, 0.9127], ["O", 0.7766, 0.2497, 0.8143], ["Be", 0.1603, 0.3674, 0.9035], ["Be", 0.3804, 0.996, 0.9345], ["O", 0.8463, 0.0324, 0.8111], ["O", 0.6329, 0.1411, 0.7066], ["O", 0.7293, 0.6536, 0.775], ["O", 0.1511, 0.6426, 0.6238], ["O", 0.0665, 0.7084, 0.7049], ["O", 0.5546, 0.5323, 0.6572], ["Be", 0.1672, 0.7343, 0.6591], ["Be", 0.0211, 0.8265, 0.7857], ["O", 0.693, 0.8678, 0.7999], ["Be", 0.5306, 0.0664, 0.84], ["O", 0.3884, 0.1176, 0.8359], ["Be", 0.5611, 0.8936, 0.7895], ["Be", 0.5366, 0.7442, 0.7309], ["Be", 0.0111, 0.5947, 0.6956], ["O", 0.4017, 0.3079, 0.794], ["O", 0.7759, 0.5189, 0.9365], ["O", 0.6854, 0.3521, 0.6857], ["Be", 0.223, 0.9292, 0.6096], ["O", 0.3463, 0.8751, 0.5985], ["O", 0.4352, 0.4547, 0.5969], ["O", 0.741, 0.7572, 0.6349], ["Be", 0.1076, 0.1561, 0.7912], ["O", 0.1732, 0.6175, 0.9628], ["Be", 0.1744, 0.5262, 0.6413], ["Be", 0.654, 0.9219, 0.7119], ["Be", 0.3331, 0.4663, 0.6262], ["Be", 0.3647, 0.831, 0.9458], ["O", 0.6235, 0.2932, 0.7657], ["Be", 0.2203, 0.4872, 0.711]]}, "definitions": "The barrier for holes is the channel's valence edge less the insulator's, and that for electrons is the insulator's conduction edge less the channel's. By our own rule, the glass's valence edge passes over one filled level for every 20 anions, which in oxides usually puts it 0.2 to 0.7 eV under the highest, and with nitrogen can put it further. Its conduction edge passes over up to as many empty levels that are spread over fewer than ten atoms.", "run_times": ["r²SCAN and HSE06 on the channel's crystal in our DFT code (8 atoms): 52 s on 16 vCPUs (AMD EPYC).", "melt, quench and vibrations of the glass with PET-MAD, 6 runs (152 atoms): 3,662 to 5,825 s each on 4 vCPUs (AMD EPYC).", "r²SCAN relaxation of the glass in our DFT code, 6 runs (152 atoms): 61 to 230 s each on 16 vCPUs (AMD EPYC, Intel Xeon).", "levels of the glass in our DFT code, once with HSE06 and twice with dielectric-dependent PBE0, 6 runs (152 atoms): 126 to 235 s each on 16 vCPUs (AMD EPYC, Intel Xeon).", "melt and quench of the insulator on the channel with PET-MAD, 10 runs (326 atoms): 836 to 2,962 s each on 16 vCPUs (AMD EPYC, Intel Xeon).", "r²SCAN relaxation of the stack in our DFT code, 10 runs (326 atoms): 229 to 848 s each on 16 vCPUs (AMD EPYC, Intel Xeon)."]}